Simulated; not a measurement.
{"formula": "Sc2HfRu2", "space_group": "Cmmm", "property": "Mössbauer parameters", "of": {"nucleus": "99Ru"}, "method": {"name": "r²SCAN", "program": "dft", "known_error": "In our tests its isomer shifts missed 11 measured ones by 0.06 mm/s on average, of a range of 1.9."}, "notes": ["The parameters are for atoms at rest. Velocities are for the γ ray of 89.4 keV. The coupling is eQVzz, for the excited level's tabulated quadrupole moment Q of +231 mb (Stone, IAEA, INDC(NDS)-0833, 2021).", "The isomer shift is against Ru metal, from the density at the nucleus by a straight line that is fitted to the measured shifts of 11 sites. Four of those are complex ions, which we calculated in salts of our own choice. We haven't compared this nucleus's calculated couplings with measured ones.", "Spin–orbit coupling is left out, which can move the gradients at and beside Hf. In our tests it moved some heavy elements' by next to nothing, and Bi's in Bi₂Se₃ by over half."], "values": {"sites": {"Ru": {"isomer_shift_mm_per_s": 0.0, "quadrupole_coupling_mm_per_s": 0.34, "Vzz_1e21_V_per_m2": 4.37, "asymmetry": 0.34, "Vzz_axis": "along b"}}}, "structure": {"cell": {"a": 3.196, "b": 19.278, "c": 3.172}, "sites": [["Sc", "4i", 0, 0.166, 0], ["Hf", "2a", 0, 0, 0], ["Ru", "4j", 0, 0.415, 0.5]], "relaxed_in": "r²SCAN", "starting_structure": "a calculated one from the Alexandria database"}, "ground_state": {"method": "r²SCAN", "program": "dft", "energy_above_hull_meV_per_atom": 77, "magnetic_order": "none"}, "notes_on_the_results": {"notes": ["By Löwdin's projections, Ru's d orbitals hold 7.50 electrons, and dxy + dx²−y² − (dxz + dyz)/2 − dz² is −0.08, with z along the axis of Vzz. These counts move charge from anions to cations, so they compare only between sites with like neighbours, and to about 0.03 electron. A positive imbalance makes Vzz more positive, but uneven p orbitals, which aren't counted, often outweigh it."]}, "run_times": {"this_property": ["r²SCAN single point with electric field gradients (5 atoms, 3,888 k-points): 18 s on 16 vCPUs (Intel Xeon).", "r²SCAN single point with electric field gradients (5 atoms, 1,920 k-points): 38 s on 4 vCPUs (Intel Xeon).", "r²SCAN single point (5 atoms, 960 k-points): 37 s on 4 vCPUs (Intel Xeon).", "Together these used 9.8 vCPU-minutes."]}}